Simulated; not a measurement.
{"formula": "CoRuSi", "space_group": "P4/nmm", "property": "Mössbauer parameters", "of": {"nucleus": "99Ru"}, "method": {"name": "r²SCAN", "program": "dft", "known_error": "In our tests its isomer shifts missed 11 measured ones by 0.06 mm/s on average, of a range of 1.9."}, "notes": ["The parameters are for atoms at rest. Velocities are for the γ ray of 89.4 keV. The coupling is eQVzz, for the excited level's tabulated quadrupole moment Q of +231 mb (Stone, IAEA, INDC(NDS)-0833, 2021).", "The hyperfine field rests on the calculated magnetic order, leaves out its orbital and dipolar parts, which can be as large, and isn't given as a value. In our tests on two oxides, with parallel spins, it was 0.9 and 2.9 times the measured one.", "The isomer shift is against Ru metal, from the density at the nucleus by a straight line that is fitted to the measured shifts of 11 sites. Four of those are complex ions, which we calculated in salts of our own choice. We haven't compared this nucleus's calculated couplings with measured ones.", "The gradients are those of the magnetic state, whose order, uneven filling of the orbitals or slight distortion can give a site a gradient or an asymmetry that the structure's symmetry forbids.", "The remaining notes are on the crystal's structure and ground state.", "r²SCAN puts the magnetic metals Cr, Fe and Co too low in energy beside many of their compounds, so one that has been made can seem unstable, most of all where that element is among its competing phases.", "r²SCAN can give a metal moments that are too large, or that the real one lacks, and can choose the wrong order."], "caution": "The crystal's structure or ground state is in some doubt; see the notes after the results.", "values": {"sites": {"Ru": {"isomer_shift_mm_per_s": -0.49, "quadrupole_coupling_mm_per_s": -0.74, "Vzz_1e21_V_per_m2": -9.53, "asymmetry": 0, "Vzz_axis": "along c (towards a neighbouring Si)", "contact_hyperfine_field_T": null}}}, "structure": {"origin_choice": 2, "cell": {"a": 3.52, "c": 5.905}, "sites": [["Co", "2a", 0.75, 0.25, 0], ["Ru", "2c", 0.25, 0.25, 0.3416], ["Si", "2c", 0.25, 0.25, 0.7419]], "relaxed_in": "r²SCAN", "starting_structure": "a calculated one from the Alexandria database"}, "ground_state": {"method": "r²SCAN", "program": "dft", "energy_above_hull_meV_per_atom": 115, "magnetic_order": "antiferromagnetic"}, "notes_on_the_results": {"notes": ["At Ru the calculation gives a contact hyperfine field of size 14.1 T.", "By Löwdin's projections, Ru's d orbitals hold 7.45 electrons, and dxy + dx²−y² − (dxz + dyz)/2 − dz² is −0.06, with z along the axis of Vzz. These counts move charge from anions to cations, so they compare only between sites with like neighbours, and to about 0.03 electron. A positive imbalance makes Vzz more positive, but uneven p orbitals, which aren't counted, often outweigh it.", "The remaining notes are on the crystal's structure and ground state.", "The ground state leaves out spin–orbit coupling, which is strong on Ru, and can change or remove the moments, and with them the order and any gap."]}, "run_times": {"this_property": ["r²SCAN single point with electric field gradients, 2 runs (12 atoms, spin-polarised): 10 s (588 k-points) and 38 s (1,296 k-points) on 16 vCPUs.", "r²SCAN single point (12 atoms, 588 k-points, spin-polarised): 34 s on 16 vCPUs (Intel Xeon).", "Together these used 22 vCPU-minutes."]}}